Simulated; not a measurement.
{"formula": "La12Zn5In", "space_group": "Immm", "property": "orbital make-up of the electronic states", "method": {"name": "r²SCAN, with Löwdin's projections of the states", "program": "our DFT code", "known_error": "In our tests on 61 crystals, our DFT code and VASP agreed within 0.05 eV on a centre and 1 point on a share nine times in ten, but another choice of orbitals often changes a share by 10 to 60% of itself, and typically moves a centre by 0.1 eV, or by 0.3 for an early metal's d and 0.7 for a metal's p."}, "notes": ["Our DFT code projects the states on free atoms' orbitals, made orthogonal by Löwdin's method, and our own script averages over energy, so counts and shares are approximate.", "A shell's centre is the mean energy of the middle 80% of its filled states, over all its element's atoms, and its marks are the means around their 10% and 90% points. Its count includes its share of the bonds, so a formally empty shell has one too.", "In our tests against measurement (in arXiv:1505.05245 and arXiv:2007.11150), r²SCAN put the d states of Zn and Cd 1.6 to 3.2 eV too high.", "Energies are from the Fermi level, and states are counted down to −12 eV, or −17 for La 5d, Zn 3d, In 5s and In 5p. A shell may have gaps between its marks, so its centre is a mean and needn't be a level. Weight in a distant band can pull a mark far out, and the centre too.", "Densities of states are of both spins, and are converged to about 5%, except beside narrow peaks and in dips. Those at the Fermi level are averaged over about 0.1 eV, so beside a steep edge they take in its tail.", "The rest of the states lies in shells that aren't named, such as most elements' outer s, or in no orbital, as between the atoms. Most metals' empty p shells aren't projected on, so their neighbours' counts and shares take in part of that weight.", "The d shell of La is wide enough to take in part of the neighbours' states, so its weight in the filled states and at the Fermi level can be too high.", "The f shell of La is empty in the free atom, so its count is mixed in from other states, and its weight in the filled states and at the Fermi level depends much on the projection.", "These states are calculated without spin–orbit coupling, which would split In 5p."], "values": {"filled_shells": {"La 5d": {"electrons_per_atom": 2.4, "centre_eV": -1.07, "lower_mark_eV": -3.5, "upper_mark_eV": -0.2}, "La 4f": {"electrons_per_atom": 0.1, "centre_eV": -0.71, "lower_mark_eV": -3.0, "upper_mark_eV": -0.1}, "Zn 3d": {"electrons_per_atom": 9.9, "centre_eV": -7.18, "lower_mark_eV": -7.4, "upper_mark_eV": -7.0}, "In 5s": {"electrons_per_atom": 1.2, "centre_eV": -5.18, "lower_mark_eV": -5.5, "upper_mark_eV": -3.8}, "In 5p": {"electrons_per_atom": 2.3, "centre_eV": -1.15, "lower_mark_eV": -1.9, "upper_mark_eV": -0.3}}, "states_at_the_fermi_level_per_eV_per_atom": 1.01, "mean_states_per_eV_per_atom_in_ranges_from_the_fermi_level": {"−1.5 to 0 eV": 1.06, "−0.3 to 0 eV": 1.14, "0 to 0.3 eV": 1.03, "0 to 1.5 eV": 1.4}, "shares_at_the_fermi_level_percent": {"La 5d": 71, "La 4f": 7, "In 5p": 3, "the rest": 18}, "states_at_the_fermi_level_per_eV_per_atom_of_its_element": {"La 5d": 1.08, "La 4f": 0.11, "Zn 3d": 0.016, "In 5s": 0.032, "In 5p": 0.6}}, "structure": {"cell": {"a": 9.582, "b": 10.068, "c": 11.655}, "sites": [["La", "8l", 0, 0.2, 0.213], ["La", "8m", 0.2802, 0, 0.3191], ["La", "8n", 0.2872, 0.1876, 0], ["Zn", "2a", 0, 0, 0], ["Zn", "4g", 0, 0.3716, 0], ["Zn", "4j", 0.5, 0, 0.1241], ["In", "2c", 0.5, 0.5, 0]], "relaxed_in": "r²SCAN", "starting_structure": "a calculated one from the Alexandria database"}, "ground_state": {"method": "r²SCAN", "program": "our DFT code", "energy_above_hull_meV_per_atom": 47, "magnetic_order": "none"}, "notes_on_the_results": {"notes": ["Within 1.5 eV of the Fermi level the density of states, per eV and atom and averaged over about 0.1 eV, is highest (1.94) at the upper end of that range. Within 1.5 eV of the Fermi level it is lowest (0.70) at the lower end of that range."]}, "run_times": {"this_property": ["Our DFT code, r²SCAN single point with density of states (18 atoms, 5×5×5 k-mesh, 10×10×10 k-mesh for the density of states): 1.8 min on 16 vCPUs (AMD EPYC)."]}}